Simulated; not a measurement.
{"formula": "UAsP", "space_group": "P4/nmm", "property": "altermagnetism and spin splitting", "method": {"name": "r²SCAN", "program": "dft", "known_error": "Its classing of a given order agreed with a second analysis for all 137 antiferromagnets in our tests, so it is as sure as the calculated order and structure."}, "notes": ["In the calculated order, spins are opposed in half of the U–U pairs at 3.90 Å and in half at 4.36 Å. The real crystal's pattern can be another.", "The values leave out spin–orbit coupling.", "The remaining notes are on the crystal's structure and ground state.", "A partly filled 5f shell has several states in r²SCAN, and a calculation can end in one that is up to 0.1 eV per atom above the lowest, with another gap and another ranking of the magnetic orders. In our tests, r²SCAN's volumes for metals with moments on uranium ran from 4% too small to 7% too large.", "The moments on uranium are the spins alone, without the orbital moment, which opposes the spin and is usually as large or larger. The real moments on uranium, and their order, may be quite different, and in many such metals they vanish.", "DFT can miss strong correlation in the 5f bands of uranium, so the real states at the Fermi level may be quite different.", "r²SCAN can give a metal moments that are too large, or that the real one lacks, and can choose the wrong order."], "caution": "The crystal's structure or ground state is in some doubt; see the notes after the results.", "values": {"is_altermagnet": false, "largest_spin_moment_within_a_sphere_μB": 1.8}, "structure": {"origin_choice": 2, "cell": {"a": 3.899, "c": 8.147}, "sites": [["U", "2c", 0.25, 0.25, 0.293], ["As", "2a", 0.75, 0.25, 0], ["P", "2c", 0.25, 0.25, 0.6381]], "relaxed_in": "r²SCAN", "starting_structure": "a calculated one from the Materials Project"}, "ground_state": {"method": "r²SCAN", "program": "dft", "energy_above_hull_meV_per_atom": 0, "magnetic_order": "antiferromagnetic"}, "notes_on_the_results": {"notes": ["It isn't an altermagnet, since a translation takes one spin's atoms to the other's, which makes the two spins' bands the same at every k-point. None of the orders that were searched is one.", "The remaining notes are on the crystal's structure and ground state.", "In its magnetic order, a distortion strains the crystal by up to 1.2% and shifts atoms by up to 0.06 Å, which is averaged out in the structure that is given.", "Spin–orbit coupling takes the ground state's density of states at the Fermi level from 0.38 to 0.47 per eV per atom."]}}